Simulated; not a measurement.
{"material": "amorphous B₇₄H₁₈N₈ at 2.446 g/cm³", "family": "covalent amorphous films", "design": {"base": "B", "second": "N", "second_percent": 8, "third": "H", "third_percent": 18, "fourth": null, "fourth_percent": 0, "packing": 102}, "nominal_atomic_percent": {"B": 74.0, "H": 18.0, "N": 8.0}, "method": "One cell of this glass, which learned potentials quenched from the melt and DFT then relaxed. One cell's values scatter about the glass's. Springs hindered gas molecules from forming while it was hot, and where there is Si they also hinder any O from bonding to C or H. The density is an input. So fast a quench leaves far more dangling bonds than a real film has, and the composition may really crystallise or unmix. VASP then calculated the cells in r²SCAN+rVV10 at one k-point, without spin. A cell counts as relaxed if no force is over 0.15 eV/Å. A learned potential proposes how the ions follow a strain or a field, and directions in which it slides are pinned. That can leave one cell's modulus a fifth too high. The moduli are Voigt's averages, an upper bound. Neighbours are counted within 0.4 Å of the sum of their covalent radii but not across four-membered rings, and their means are over the atoms other than hydrogen. The mean bond length averages each kind of bond's median, and leaves out bonds to hydrogen. The formation energy is from the elements' crystals and molecules, whose runs had their own cutoff and k-meshes, with no correction. The electrons' responses are plain r²SCAN's. The spectrum is of independent electrons on a finer mesh, with the empty bands raised by HSE06's shift. The index is at 633 nm, from ε∞ in a finite field, with that spectrum's dispersion. A defect's absorption can pull a cell's index below √ε∞.", "check_against_measurements": {"summary": "Against measurements on deposited films, at their measured densities, this method's mean error, and its root-mean-square error in a change, were: Young's modulus 15% high and 31% (9 cases, and 4 with no value); index 31% high and 76% (10 cases, and 7 with no value); dielectric constant κ 4% low and 23% (13 cases, and 1 with no value). Over amorphous materials of all sorts, they were 1% high and 2% for 50 bond lengths, and 1% high and 13% for 53 coordination numbers. The index did no better than predicting no change. No formation energy or thermal conductivity was compared.", "properties": {"Young's modulus": {"bar": "missed, with an error in a change of 31%, against a bar of 22% and 143% for predicting no change", "least_change_taken_as_resolved": "37%"}, "dielectric constant κ": {"bar": "missed, with an error in a change of 23%, against a bar of 15% and 40% for predicting no change", "least_change_taken_as_resolved": "27%"}, "mean bond length": {"bar": "missed, with an error in a change of 2.7% among films, against a bar of 2% and 22% for predicting no change", "least_change_taken_as_resolved": "4%"}, "mean coordination number": {"bar": "missed, with an error in a change of 13% (15% among films), against a bar of 10% and 69% for predicting no change", "least_change_taken_as_resolved": "17%"}}, "failed": {"refractive index": "an error in a change of 76%, against a bar of 3.5% and 18% for predicting no change"}}, "atoms_in_the_cell": {"B": 84, "H": 21, "N": 9}, "density_g_per_cm3": 2.446, "youngs_modulus_gpa": 374.294, "mean_coordination": 5.785, "mean_bond_length_angstrom": 1.745, "formation_energy_ev_per_atom": 0.011, "pressure_gpa": 12.617, "bulk_modulus_gpa": 216.945, "shear_modulus_gpa": 154.354, "hse06_gap_between_levels_at_gamma_ev": 0.439, "failures": ["It gave no response to a field. The electrons didn't reach self-consistency."], "structure_from_the_learned_potential": {"cubic_cell_side_angstrom": 8.948, "positions_angstrom": {"B": [[2.92, 5.87, 5.21], [2.366, 1.767, 7.841], [4.997, 1.439, 4.361], [5.991, 4.226, 5.132], [1.214, 8.845, 2.503], [0.087, 1.684, 6.032], [7.153, 2.624, 8.934], [6.83, 7.303, 5.049], [7.963, 8.701, 2.63], [3.631, 2.03, 5.164], [3.866, 8.068, 8.717], [2.541, 7.113, 0.469], [5.02, 1.395, 7.71], [0.89, 3.714, 2.533], [5.771, 4.146, 6.842], [8.792, 4.944, 1.85], [3.987, 7.547, 3.406], [0.654, 2.23, 1.529], [3.665, 2.019, 6.844], [7.701, 7.205, 1.781], [6.407, 0.895, 5.084], [8.2, 1.432, 0.63], [4.547, 0.601, 0.168], [5.39, 8.042, 0.831], [0.328, 0.06, 5.235], [1.384, 0.352, 8.033], [2.685, 0.742, 3.086], [2.805, 0.554, 0.181], [1.365, 8.649, 0.736], [2.283, 7.881, 3.361], [5.405, 8.252, 2.659], [6.987, 7.693, 0.304], [8.315, 4.033, 3.318], [7.359, 1.938, 5.988], [4.786, 3.162, 4.377], [5.362, 0.691, 1.645], [1.657, 4.764, 8.659], [1.353, 7.647, 4.833], [8.478, 0.281, 6.804], [8.521, 4.684, 6.304], [8.183, 6.141, 5.273], [6.382, 0.819, 6.878], [7.731, 4.54, 4.782], [6.834, 7.63, 3.274], [0.873, 1.673, 4.608], [7.793, 7.558, 6.384], [6.408, 6.016, 2.628], [5.839, 5.668, 7.643], [7.196, 3.593, 6.157], [6.383, 2.503, 4.378], [0.004, 0.603, 3.586], [7.213, 6.787, 7.858], [6.588, 5.732, 4.401], [8.852, 2.793, 8.897], [7.121, 2.799, 2.898], [6.213, 3.425, 1.191], [6.433, 2.507, 7.471], [8.706, 0.168, 8.688], [4.35, 3.094, 1.701], [6.627, 1.764, 1.442], [3.093, 6.583, 2.108], [7.605, 5.124, 7.87], [0.775, 3.912, 0.849], [1.485, 3.255, 8.198], [3.738, 1.46, 1.646], [0.702, 1.902, 7.528], [7.14, 4.564, 2.094], [4.711, 0.742, 5.993], [4.695, 3.976, 0.18], [5.418, 6.624, 5.488], [4.921, 6.745, 2.129], [7.829, 4.253, 0.375], [1.927, 1.152, 1.584], [8.033, 1.42, 2.275], [4.425, 0.539, 3.114], [4.757, 3.087, 7.666], [8.642, 6.236, 7.036], [1.436, 7.272, 1.815], [7.295, 8.53, 7.731], [4.269, 6.664, 0.647], [7.51, 8.774, 4.384], [4.137, 3.555, 6.042], [8.947, 2.431, 3.228], [1.311, 6.545, 7.205]], "H": [[0.106, 6.441, 0.597], [2.19, 4.086, 5.907], [1.657, 8.536, 7.183], [4.543, 5.818, 4.048], [0.616, 4.143, 6.189], [5.202, 6.519, 6.74], [5.004, 4.634, 2.874], [3.899, 5.481, 8.089], [8.898, 6.835, 3.497], [3.437, 4.28, 3.166], [2.346, 5.437, 4.266], [0.88, 5.696, 4.13], [4.222, 8.621, 5.908], [3.58, 3.883, 0.899], [2.771, 5.487, 2.379], [2.362, 2.62, 3.705], [1.905, 3.998, 3.054], [3.998, 7.855, 7.568], [2.857, 7.578, 6.336], [2.887, 4.802, 7.075], [2.491, 2.593, 8.842]], "N": [[4.352, 3.833, 3.052], [0.357, 6.533, 4.371], [1.985, 6.111, 8.427], [0.136, 6.429, 1.62], [2.386, 1.759, 4.26], [2.126, 6.94, 6.004], [4.707, 5.508, 8.714], [4.179, 6.552, 4.656], [3.066, 4.596, 6.089]]}}, "structure_relaxed_by_dft": {"cubic_cell_side_angstrom": 8.948, "positions_angstrom": {"B": [[2.882, 5.831, 5.241], [2.344, 1.793, 7.808], [4.956, 1.398, 4.381], [6.045, 4.299, 5.122], [1.288, 8.884, 2.554], [0.062, 1.738, 6.024], [7.14, 2.59, 8.942], [6.825, 7.227, 5.072], [7.706, 8.723, 2.629], [3.634, 2.037, 5.174], [3.837, 8.094, 8.711], [2.509, 7.108, 0.478], [5.042, 1.388, 7.691], [0.879, 3.706, 2.567], [5.821, 4.231, 6.839], [8.817, 4.947, 1.807], [4.039, 7.448, 3.468], [0.678, 2.237, 1.537], [3.669, 2.033, 6.86], [7.661, 7.158, 1.775], [6.377, 0.897, 5.074], [8.241, 1.412, 0.617], [4.555, 0.608, 0.164], [5.352, 8.041, 0.813], [0.307, 0.098, 5.231], [1.496, 0.325, 8.014], [2.679, 0.842, 3.074], [2.828, 0.593, 0.18], [1.429, 8.652, 0.724], [2.403, 8.005, 3.413], [5.411, 8.211, 2.711], [6.92, 7.675, 0.316], [8.316, 4.055, 3.298], [7.329, 1.963, 5.965], [4.807, 3.176, 4.39], [5.341, 0.647, 1.651], [1.666, 4.765, 8.699], [1.414, 7.721, 4.871], [8.374, 0.395, 6.768], [8.617, 4.706, 6.282], [8.304, 6.148, 5.299], [6.401, 0.819, 6.869], [7.814, 4.539, 4.789], [6.828, 7.512, 3.333], [0.865, 1.704, 4.612], [7.825, 7.539, 6.355], [6.357, 5.949, 2.588], [5.824, 5.752, 7.63], [7.24, 3.655, 6.18], [6.363, 2.454, 4.33], [0.016, 0.564, 3.551], [7.259, 6.775, 7.866], [6.633, 5.706, 4.31], [8.844, 2.819, 0.009], [7.109, 2.807, 2.871], [6.215, 3.408, 1.186], [6.439, 2.479, 7.462], [8.818, 0.23, 8.587], [4.375, 3.106, 1.685], [6.642, 1.72, 1.449], [3.099, 6.593, 2.139], [7.58, 5.055, 7.794], [0.852, 3.901, 0.891], [1.428, 3.245, 8.275], [3.738, 1.479, 1.64], [0.617, 1.776, 7.608], [7.145, 4.551, 2.047], [4.694, 0.738, 6.002], [4.693, 4.004, 0.162], [5.453, 6.278, 5.525], [4.899, 6.695, 2.129], [7.782, 4.238, 0.361], [1.976, 1.191, 1.57], [8.031, 1.399, 2.312], [4.361, 0.431, 3.166], [4.783, 3.127, 7.636], [8.7, 6.234, 7.037], [1.439, 7.327, 1.817], [7.318, 8.509, 7.724], [4.239, 6.685, 0.644], [7.439, 8.728, 4.404], [4.086, 3.526, 6.039], [0.0, 2.408, 3.248], [1.348, 6.528, 7.203]], "H": [[0.14, 6.451, 0.585], [2.138, 4.033, 5.786], [1.746, 8.614, 7.091], [4.41, 5.623, 4.057], [0.674, 4.091, 6.252], [5.365, 6.749, 6.731], [4.92, 4.669, 2.865], [3.867, 5.508, 8.053], [8.875, 7.05, 3.564], [3.37, 4.201, 3.143], [2.295, 5.433, 4.293], [0.905, 5.83, 3.959], [4.203, 8.611, 5.905], [3.595, 3.868, 0.888], [2.714, 5.52, 2.436], [2.332, 2.724, 3.764], [1.862, 4.033, 3.131], [3.917, 7.836, 7.564], [2.937, 7.533, 6.358], [2.719, 4.642, 7.077], [2.479, 2.622, 8.804]], "N": [[4.32, 3.832, 3.054], [0.416, 6.634, 4.346], [2.008, 6.097, 8.434], [0.134, 6.459, 1.611], [2.379, 1.832, 4.27], [2.169, 6.949, 6.013], [4.676, 5.542, 8.685], [4.194, 6.386, 4.686], [2.978, 4.543, 6.087]]}}, "run_times": ["melt and quenches on learned NEPs in LAMMPS, and an anneal on PET-MAD-S 1.6, 6 runs (112 to 114 atoms): 7,061 to 7,280 s each on 4 vCPUs (AMD EPYC).", "r²SCAN+rVV10 relaxation in VASP, 6 runs (112 to 114 atoms): 571 to 1,601 s each on 16 vCPUs (AMD EPYC, Intel Xeon).", "r²SCAN response to a field in VASP, 2 runs (112 atoms): 939 to 1,487 s each on 16 vCPUs (AMD EPYC).", "r²SCAN+rVV10 force constants in VASP, with no result: 377 s on 16 vCPUs (AMD EPYC).", "r²SCAN+rVV10 elastic constants in VASP, 6 runs (112 to 114 atoms): 494 to 1,246 s each on 16 vCPUs (AMD EPYC, Intel Xeon).", "HSE06 levels in VASP, 4 runs (112 to 114 atoms): 45 to 60 s each on 16 vCPUs (AMD EPYC, Intel Xeon).", "r²SCAN optical spectrum in VASP, 4 runs (112 to 114 atoms): 160 to 330 s each on 16 vCPUs (AMD EPYC, Intel Xeon).", "r²SCAN response to a field in VASP, with no result, 2 runs: 2,132 to 2,172 s each on 16 vCPUs (AMD EPYC, Intel Xeon).", "r²SCAN+rVV10 force constants in VASP (112 atoms): 452 s on 16 vCPUs (Intel Xeon)."]}